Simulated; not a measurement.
{"formula": "Y2MgIn3", "space_group": "Fmmm", "property": "optical response and colour of a metal", "method": {"name": "r²SCAN", "program": "dft", "known_error": "In our tests on 21 metals, its reflectance near 633 nm missed the measured one by 4 percentage points in the median, but by 19 to 28 in copper, TiN and AuAl₂, and in an earlier test by 38 in VN."}, "notes": ["The spectrum is that of independent particles, without local fields or spin–orbit coupling. The free electrons' damping isn't calculated, but taken as 0.1 eV. The transitions between bands are smeared by 0.1 eV, and their lifetimes, which would smooth peaks and dips, are left out.", "A reflectance is a flat surface's at normal incidence, and the colour is that of its mirror reflection in daylight. They and ε are means over polarisations. The film is free-standing and has that mean ε, and the sunlight is AM1.5G. The sphere is far smaller than the wavelength, and a value for a range is a mean over photon energy.", "The lowest plasmon is taken as the first energy at which ε₁ rises through zero with an ε₂ under 2, or under 5 if that zero is sharp. The strongest peak of energy loss can lie far higher. Over 8 eV ε₁ often grazes zero, so the plasmon can be many eV wide, and another zero could have counted. Its energy hasn't been tested against measurement."], "values": {"unscreened_plasma_energy_of_free_electrons_eV": 3.34, "least_unscreened_plasma_energy_over_polarisations_eV": 3.03, "polarisation_of_plasmon_and_onset": "along b", "lowest_plasmon_eV": 12.17, "interband_onset_eV": null, "reflectance_percent": {"450 nm": 52, "550 nm": 56, "633 nm": 53, "650 nm": 53}, "permittivity_at_633_nm": {"ε1": 4.5, "ε2": 23}, "interband_ε2": {"0.5 eV": 42, "0.75 eV": 37, "1 eV": 26, "1.25 eV": 25, "1.5 eV": 20, "2 eV": 23, "3 eV": 16, "5 eV": 5.9}, "colour_CIELAB": {"L*": 79, "a*": -2, "b*": 2, "C*": 3}, "sunlight_absorbed_by_an_opaque_piece_percent": 44, "daylight_through_a_10_nm_film_percent": 20, "width_of_hyperbolic_range_eV": 0.0, "absorption_of_a_small_sphere_in_water_um2_per_um3": {"400 to 700 nm": 13, "700 to 1350 nm": 5.2}, "mean_interband_ε2_from_800_to_2500_nm": 29}, "structure": {"cell": {"a": 7.17, "b": 9.848, "c": 17.036}, "sites": [["Y", "8f", 0.25, 0.25, 0.25], ["Y", "8g", 0.2479, 0, 0], ["Mg", "8i", 0, 0, 0.3326], ["In", "8i", 0, 0, 0.1681], ["In", "16m", 0, 0.2475, 0.4158]], "relaxed_in": "r²SCAN", "starting_structure": "a calculated one from the Alexandria database"}, "ground_state": {"method": "r²SCAN", "program": "dft", "energy_above_hull_meV_per_atom": 35, "magnetic_order": "none"}, "notes_on_the_results": {"notes": ["The free electrons' plasma energy is 3.34 eV (3.0 along a, 3.6 along b and 3.4 along c). The plasmon is given for light polarised along b, where the crystal conducts best. That polarisation's ε₁ first rises through zero at 0.83 eV, but with an ε₂ of 20 that is too damped to count as a plasmon. The lowest zero that is sharp, or has little loss, is the plasmon at 12.17 eV.", "For light polarised along b, the ε₂ of the transitions between bands is already over 1 at 0.3 eV, the lowest energy that is looked at, so no onset is given. A clear window, in which it stays under 1 just above the plasmon, is looked for only where the plasmon lies under 5 eV.", "The absorption of a small sphere of it in water has no strong, clear peak between 0.5 and 5 eV, but rises to 77 μm² per μm³ by 5 eV. The sphere's plasmon needs ε₁ near −3.5 and a small ε₂.", "From 0.80 eV to 1.46 eV, ε₁ is negative for one polarisation and positive for another, and that is the widest of several such stretches. But to count as hyperbolic it has to be larger in size than ε₂ in both, and no such range is 0.05 eV wide. Within that stretch it comes nearest at 0.92 eV, where ε is −19 + 43i along a, 6.8 + 18i along b and 10 + 21i along c."]}, "run_times": {"this_property": ["r²SCAN single point with independent-particle optics (12 atoms, 245 k-points, 176 bands, k·p interpolation between the k-points): 2.8 min on 4 vCPUs (AMD EPYC)."]}}